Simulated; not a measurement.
{"formula": "CrMn6P4", "space_group": "P-6m2", "property": "plasma frequency and Fermi velocity", "method": {"name": "r²SCAN", "program": "Our DFT code and BoltzTraP2 26.3.1", "known_error": "In our tests on 28 metals, its plasma frequencies missed the measured ones by 13% in the median and were mostly too high, most of all in the magnets Fe and FeSn, at 1.7 and 2.6 times the measured."}, "notes": ["BoltzTraP2 interpolated the bands from 5320 irreducible k-points. The sums over the Fermi surface are at 300 K, without spin–orbit coupling. The plasma frequency is Drude's, unscreened. All electrons are taken to have one mean free path λ, which isn't calculated. Correlations that make electrons heavier are left out.", "These are the figures of the magnetic order that is given, and can change much with that order.", "The remaining notes are on the crystal's structure and ground state.", "r²SCAN puts the magnetic metals Cr, Fe and Co too low in energy beside many of their compounds, so one that has been made can seem unstable, most of all where that element is among its competing phases.", "r²SCAN can give a metal moments that are too large, or that the real one lacks, and can choose the wrong order."], "caution": "The crystal's structure or ground state is in some doubt; see the notes after the results.", "values": {"plasma_frequency_eV": 2.37, "rms_fermi_velocity_1e5_m_per_s": 2.8, "resistivity_times_mean_free_path_1e-16_ohm_m2": 27.4, "lowest_plasma_frequency_eV": 2.29, "highest_plasma_frequency_eV": 2.53, "resistivity_times_mean_free_path_along_best_axis_1e-16_ohm_m2": 21.7, "resistivity_times_mean_free_path_along_worst_axis_1e-16_ohm_m2": 31.5, "spin_polarisation_of_current_percent": 34}, "structure": {"cell": {"a": 6.961, "c": 3.286}, "sites": [["Cr", "1a", 0, 0, 0], ["Mn", "3j", 0.5342, 0.4658, 0], ["Mn", "3k", 0.2013, 0.7987, 0.5], ["P", "1c", "1/3", "2/3", 0], ["P", "3k", 0.8291, 0.1709, 0.5]], "relaxed_in": "r²SCAN", "starting_structure": "a calculated one from the Alexandria database"}, "ground_state": {"method": "r²SCAN", "program": "our DFT code", "energy_above_hull_meV_per_atom": 45, "magnetic_order": "ferromagnetic", "kind_of_order_is_decided_in_this_method": false}, "repeats": [{"of": "a sum over the Fermi surface", "report": ["Fermi surface at 300 K, on the structure that our DFT code relaxed, by BoltzTraP2 on VASP's bands in r²SCAN without spin–orbit coupling.", "The plasma frequency is 2.27 eV in the ab plane and 2.54 along c, with a root mean square of 2.36. The root-mean-square velocity is 2.80 × 10⁵ m/s.", "With one mean free path for all electrons, the resistivity times that path is 32.0 × 10⁻¹⁶ Ω m² in the ab plane and 21.7 along c, with a harmonic mean of 27.6.", "The mean plasma frequency is 1.93 eV for the majority spin and 1.36 eV for the minority spin, which add in squares. In this sum the two have 0.16 and 0.19 states per eV and atom, with root-mean-square velocities of 3.40 and 2.18 × 10⁵ m/s. With one relaxation time, the current's spin polarisation is 34%, in favour of the majority spin.", "Each run chooses its own uniform k-mesh, which here has 106,782 points, so part of any difference from another run may be the mesh's."], "run_times": {"this_calculation": ["BoltzTraP2, band interpolation and Boltzmann transport, 5 runs (11 atoms, 10 bands): from 4 s (64 irreducible k-points) to 36 s (1,960 irreducible k-points) on 4 vCPUs (Intel Xeon), summing to 61 s.", "BoltzTraP2, band interpolation and Boltzmann transport (11 atoms, 10 bands, 5,320 irreducible k-points): 3.8 min on 32 vCPUs (AMD EPYC)."]}}], "notes_on_the_results": {"notes": ["The plasma frequency is 2.29 eV in the ab plane and 2.53 along c, with a root mean square of 2.37.", "The resistivity times λ is 31.5 × 10⁻¹⁶ Ω m² in the ab plane and 21.7 along c, with a harmonic mean of 27.4.", "The mean plasma frequency is 1.94 eV for the majority spin and 1.37 eV for the minority spin, which add in squares. In these sums the two spins have 0.16 and 0.19 states per eV and atom, with root-mean-square velocities of 3.39 and 2.18 × 10⁵ m/s. With one relaxation time, the current's spin polarisation is 34%, in favour of the majority spin.", "The remaining notes are on the crystal's structure and ground state.", "The magnetic order is undecided, since the lowest states are too close to rank with confidence."]}, "run_times": {"this_property": ["Our DFT code, r²SCAN single point with band energies, 25 runs (11 atoms, 720 k-points, spin-polarised): from 22 s (bands at 64 k-points) to 51 s (bands at 490 k-points) on 16 vCPUs (AMD EPYC), summing to 17 min.", "BoltzTraP2, band interpolation and Boltzmann transport, 5 runs (11 atoms, 10 bands): from 5 s (64 irreducible k-points) to 34 s (1,960 irreducible k-points) on 4 vCPUs (Intel Xeon), summing to 58 s.", "BoltzTraP2, band interpolation and Boltzmann transport (11 atoms, 10 bands, 5,320 irreducible k-points): 2.9 min on 32 vCPUs (Intel Xeon).", "Together these used 6.1 vCPU-hours."]}}